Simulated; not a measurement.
{"formula": "V5Pd", "space_group": "Cmmm", "property": "electric field gradients and quadrupole couplings", "method": {"name": "r²SCAN", "program": "our DFT code", "known_error": "In our tests on 74 crystals, none a known magnet or with a U, 83 quadrupole couplings lay typically 10% from the measured ones, but small ones can be far off, and in four salts with nearly degenerate d orbitals Fe's Mössbauer splittings were mostly 1.6 to 3 times too large."}, "notes": ["The gradients are for atoms at rest. Vzz is the tensor's principal value of largest size. A coupling is the size of eQVzz/h, for the isotope's tabulated quadrupole moment Q (Stone, IAEA, INDC(NDS)-0833, 2021). A site's number counts its element's sites in the structure's order.", "The gradient at Pd is what is left of large parts that cancel. In our repeats of gradients over 0.3 × 10²¹ V/m² that passed our other checks, our DFT code's and VASP's sizes differed by over a quarter at 3 of 36 sites of Pd and 12 of 55 of Pt.", "The gradients are those of the magnetic state, whose order, uneven filling of the orbitals or slight distortion can give a site a gradient or an asymmetry that the structure's symmetry forbids. Where it makes a site's atoms differ, the largest is given. An NQR line leaves out the hyperfine field of that order, which would split it."], "caution": "Some of these results are doubtful; see the notes after them.", "values": {"sites": {"V1": {"Vzz_1e21_V_per_m2": -1.09, "asymmetry": 0.58, "Vzz_axis": "along c", "isotope": "51V", "quadrupole_coupling_size_MHz": 1.37, "highest_NQR_line_MHz": 0.284}, "V2": {"Vzz_1e21_V_per_m2": -1.5, "asymmetry": 0.58, "Vzz_axis": "along a", "isotope": "51V", "quadrupole_coupling_size_MHz": 1.89, "highest_NQR_line_MHz": 0.39}, "V3": {"Vzz_1e21_V_per_m2": -2.77, "asymmetry": 0.63, "Vzz_axis": "along c", "isotope": "51V", "quadrupole_coupling_size_MHz": 3.48, "highest_NQR_line_MHz": 0.714}, "Pd": {"Vzz_1e21_V_per_m2": 8.63, "asymmetry": 0.42, "isotope": "105Pd", "quadrupole_coupling_size_MHz": 138, "highest_NQR_line_MHz": 40.0}}}, "structure": {"cell": {"a": 4.349, "b": 12.336, "c": 3.035}, "sites": [["V", "2a", 0, 0, 0], ["V", "4i", 0, 0.3243, 0], ["V", "4j", 0, 0.166, 0.5], ["Pd", "2c", 0.5, 0, 0.5]], "relaxed_in": "r²SCAN", "starting_structure": "a calculated one from the Open Quantum Materials Database"}, "ground_state": {"method": "r²SCAN", "program": "our DFT code", "energy_above_hull_meV_per_atom": 23, "magnetic_order": "antiferromagnetic"}, "notes_on_the_results": {"notes": ["At V1, a coarser mesh of k-points changes the gradient by 6%.", "By Löwdin's projections, V1's d orbitals hold 3.93 electrons, and dxy + dx²−y² − (dxz + dyz)/2 − dz² is −0.02, with z along the axis of Vzz; V2's d orbitals hold 3.97 electrons, and dxy + dx²−y² − (dxz + dyz)/2 − dz² is −0.04, with z along the axis of Vzz; V3's d orbitals hold 4.06 electrons, and dxy + dx²−y² − (dxz + dyz)/2 − dz² is −0.04, with z along the axis of Vzz. These counts move charge from anions to cations, so they compare only between sites with like neighbours, and to about 0.03 electron. A positive imbalance makes Vzz more positive, but uneven p orbitals, which aren't counted, often outweigh it.", "At Pd, a coarser mesh of k-points may change the gradient by up to a quarter, or by 0.04 × 10²¹ V/m² where it is small.", "The remaining notes are on the crystal's structure and ground state.", "The crystal lies 23 meV per atom above another structure of this formula, one built by analogy with a form of V₅Mn, in space group C2/m.", "Only some starts reach its moments, and DFT often gives such a metal moments that the real one lacks, so this one's may not be real."]}, "run_times": {"this_property": ["Our DFT code, r²SCAN single point with electric field gradients, 2 runs (12 atoms, spin-polarised): 35 s (528 k-points) and 42 s (1,144 k-points) on 16 vCPUs (AMD EPYC).", "Our DFT code, r²SCAN single point (12 atoms, 512 k-points, spin-polarised): 37 s on 16 vCPUs (AMD EPYC).", "Together these used 30 vCPU-minutes."]}}